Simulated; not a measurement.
{"formula": "Sc2Rh3Si", "space_group": "P6_3/mmc", "property": "plasma frequency and Fermi velocity", "method": {"name": "r²SCAN", "program": "The DFT code and BoltzTraP2 26.3.1", "known_error": "In our tests on 28 metals, its plasma frequencies missed the measured ones by 13% in the median and were mostly too high, most of all in the magnets Fe and FeSn, at 1.7 and 2.6 times the measured."}, "notes": ["BoltzTraP2 interpolated the bands from 3906 irreducible k-points. The sums over the Fermi surface are at 300 K, without spin–orbit coupling. The plasma frequency is Drude's, unscreened. All electrons are taken to have one mean free path λ, which isn't calculated. Correlations that make electrons heavier are left out."], "values": {"plasma_frequency_eV": 3.3, "rms_fermi_velocity_1e5_m_per_s": 3.55, "resistivity_times_mean_free_path_1e-16_ohm_m2": 17.4, "lowest_plasma_frequency_eV": 2.41, "highest_plasma_frequency_eV": 4.59, "resistivity_times_mean_free_path_along_best_axis_1e-16_ohm_m2": 10.4, "resistivity_times_mean_free_path_along_worst_axis_1e-16_ohm_m2": 26.4}, "structure": {"cell": {"a": 5.375, "c": 7.502}, "sites": [["Sc", "4f", "1/3", "2/3", 0.0584], ["Rh", "6h", 0.8314, 0.6628, 0.25], ["Si", "2a", 0, 0, 0]], "relaxed_in": "r²SCAN", "starting_structure": "a calculated one from the Alexandria database"}, "ground_state": {"method": "r²SCAN", "program": "dft", "energy_above_hull_meV_per_atom": 50, "magnetic_order": "none"}, "notes_on_the_results": {"notes": ["The plasma frequency is 2.41 eV in the ab plane and 4.59 along c, with a root mean square of 3.30. On their own k-mesh, these sums have 0.52 states per eV and atom at the Fermi level.", "The resistivity times λ is 26.4 × 10⁻¹⁶ Ω m² in the ab plane and 10.4 along c, with a harmonic mean of 17.4."]}, "run_times": {"this_property": ["r²SCAN single point with band energies (12 atoms, 384 k-points, bands at 48 k-points): 18 s on 4 vCPUs (AMD EPYC).", "r²SCAN single point with band energies, 14 runs (12 atoms, 384 k-points): from 10 s (bands at 95 k-points) to 29 s (bands at 977 k-points) on 16 vCPUs (AMD EPYC), summing to 4.0 min.", "BoltzTraP2, band interpolation and Boltzmann transport, 5 runs (12 atoms, 8 bands): from 3 s (48 irreducible k-points) to 17 s (1,482 irreducible k-points) on 4 vCPUs (Intel Xeon), summing to 34 s.", "BoltzTraP2, band interpolation and Boltzmann transport (12 atoms, 8 bands, 3,906 irreducible k-points): 99 s on 32 vCPUs (AMD EPYC).", "Together these used 2.0 vCPU-hours."]}}